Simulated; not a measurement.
{"formula": "TlBaFe2Br8", "space_group": "P1", "property": "band gap", "method": {"name": "HSE06, without phonons or spin–orbit coupling, but for the values that name the coupling", "program": "dft", "known_error": "In our tests on 44 magnetic insulators of 3d metals, HSE06 missed the measured gap, mostly an edge of absorption, by 0.7 eV on average, and was usually too wide."}, "notes": ["Those differ slightly, which adds to the error of any difference between the runs, and can by itself fail a check.", "Whether the gap is direct is judged in the zone of the magnetic cell, which is twice as large as the crystal's primitive cell and folds its bands.", "That is with the moments along c, and is only an estimate, since a magnet's band edges may be other states in the two methods.", "The remaining notes are on the crystal's structure and ground state.", "r²SCAN+U+rVV10 can choose the wrong magnetic order, or give one to a crystal that really has none.", "With a U, an order of the d orbitals can distort a crystal far more than it really does."], "values": {"band_gap_eV": 1.56, "gap_type": "direct", "least_direct_gap_eV": 1.56, "band_gap_with_spin_orbit_eV": 1.56, "sizes_of_the_largest_moments_within_atomic_spheres_μB": {"Fe": 3.91, "Br": 0.16}}, "structure": {"cell": {"a": 6.308, "b": 6.527, "c": 11.121, "alpha": 88.38, "beta": 88.97, "gamma": 65.4}, "sites": [["Tl", "1a", 0, 0, 0], ["Ba", "1a", 0.0184, 0.9825, 0.5324], ["Fe", "1a", 0.31, 0.4681, 0.271], ["Fe", "1a", 0.5535, 0.6957, 0.7788], ["Br", "1a", 0.0671, 0.4704, 0.4387], ["Br", "1a", 0.127, 0.4582, 0.0941], ["Br", "1a", 0.1754, 0.6631, 0.7681], ["Br", "1a", 0.3464, 0.8131, 0.2819], ["Br", "1a", 0.5351, 0.9401, 0.5985], ["Br", "1a", 0.5466, 0.8942, 0.9591], ["Br", "1a", 0.6861, 0.1694, 0.2824], ["Br", "1a", 0.8473, 0.3098, 0.7562]], "relaxed_in": "r²SCAN+U+rVV10 (U = 2.5 eV on Fe)", "starting_structure": "a calculated one from the Alexandria database"}, "ground_state": {"method": "r²SCAN+U+rVV10", "program": "dft", "energy_above_hull_meV_per_atom": 59, "band_gap_eV": 1.0, "band_gap_with_spin_orbit_eV": 1.0, "magnetic_order": "antiferromagnetic"}, "notes_on_the_results": {"notes": ["Spin–orbit coupling doesn't change the gap in r²SCAN+U+rVV10 on this structure, and so is taken not to change HSE06's.", "The remaining notes are on the crystal's structure and ground state.", "The crystal's relaxation began in space group C2/m with 12 atoms in the primitive cell, and didn't keep that symmetry."]}, "run_times": {"this_property": ["HSE06 single point with band energies (24 atoms, 8 k-points, bands at 5 k-points, spin-polarised): 3.3 min on 32 vCPUs (Intel Xeon).", "PBEsol+U single point (24 atoms, 4 k-points, spin-polarised): 42 s on 4 vCPUs (Intel Xeon).", "PBEsol+U single point (24 atoms, 4 k-points, spin-polarised): 15 s on 16 vCPUs (Intel Xeon).", "PBEsol+U search for the lowest filling of the orbitals (24 atoms, 4 k-points, spin-polarised, light settings): 3.2 min on 4 vCPUs (Intel Xeon).", "HSE06 single point with band energies (24 atoms, 8 k-points, bands at 5 k-points, spin-polarised): 31 min on 32 vCPUs (Intel Xeon).", "Together these used 19 vCPU-hours."]}}